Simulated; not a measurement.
{"formula": "Ag6AuIn2", "space_group": "C2/m", "property": "optical response and colour of a metal", "method": {"name": "r²SCAN", "program": "dft", "known_error": "In our tests on 21 metals, its reflectance near 633 nm missed the measured one by 4 percentage points in the median, but by 19 to 28 in copper, TiN and AuAl₂, and in an earlier test by 38 in VN."}, "notes": ["The spectrum is that of independent particles, without local fields or spin–orbit coupling. The free electrons' damping isn't calculated, but taken as 0.1 eV. The transitions between bands are smeared by 0.1 eV, and their lifetimes, which would smooth peaks and dips, are left out.", "A reflectance is a flat surface's at normal incidence, and the colour is that of its mirror reflection in daylight. They and ε are means over polarisations. The film is free-standing and has that mean ε, and the sunlight is AM1.5G. The sphere is far smaller than the wavelength, and a value for a range is a mean over photon energy.", "r²SCAN puts the filled d bands of Ag too high, so any transitions from them begin too low, in a true metal by some tenths of an eV.", "The lowest plasmon is taken as the first energy at which ε₁ rises through zero with an ε₂ under 2, or under 5 if that zero is sharp."], "structure": {"cell": {"a": 9.51, "b": 4.166, "c": 8.878, "beta": 111}, "sites": [["Ag", "4i", 0.0073, 0, 0.6659], ["Ag", "4i", 0.3297, 0, 0.112], ["Ag", "4i", 0.3352, 0, 0.4492], ["Au", "2a", 0, 0, 0], ["In", "4i", 0.3385, 0, 0.778]], "relaxed_in": "r²SCAN", "starting_structure": "a calculated one from the Alexandria database"}, "values": {"unscreened_plasma_energy_of_free_electrons_eV": 7.68, "least_unscreened_plasma_energy_over_polarisations_eV": 7.22, "polarisation_of_plasmon_and_onset": "none, as they are those of the mean ε", "lowest_plasmon_eV": null, "interband_onset_eV": null, "reflectance_percent": {"450 nm": 71, "550 nm": 76, "633 nm": 79, "650 nm": 79}, "permittivity_at_633_nm": {"ε1": -17, "ε2": 11}, "interband_ε2": {"0.5 eV": 116, "0.75 eV": 39, "1 eV": 20, "1.25 eV": 13, "1.5 eV": 10, "2 eV": 10, "3 eV": 5.5, "5 eV": 3.4}, "plasmonic_quality_−ε1/ε2_at_633_nm": 1.5, "colour_CIELAB": {"L*": 90, "a*": 0, "b*": 4, "C*": 4}, "sunlight_absorbed_by_an_opaque_piece_percent": 17, "daylight_through_a_10_nm_film_percent": 32, "width_of_hyperbolic_range_eV": 0.0, "absorption_of_a_small_sphere_in_water_um2_per_um3": {"400 to 700 nm": 19, "700 to 1350 nm": 1.8}, "mean_interband_ε2_from_800_to_2500_nm": 31}, "ground_state": {"method": "r²SCAN", "program": "dft", "energy_above_hull_meV_per_atom": 26, "magnetic_order": "none"}, "notes_on_the_results": {"notes": ["The free electrons' plasma energy is 7.68 eV (7.9 at 45° from c, 7.9 along b and 7.2 at 24° from a). The mean ε₁ first rises through zero at 7.54 eV, but with an ε₂ of 2.4 that is too damped to count as a plasmon. With such a loss a zero counts only if its width is under a fifth of its energy, and this one's width is more than that energy. The mean ε has no plasmon up to 22 eV.", "The mean ε₂ of the transitions between bands is already over 1 at 0.3 eV, the lowest energy that is looked at, so no onset is given.", "At 633 nm, depending on the polarisation, the reflectance runs from 76 to 81%, a contrast of 5 points.", "The absorption of a small sphere of it in water has no strong, clear peak between 0.5 and 5 eV, but rises to 115 μm² per μm³ by 5 eV. The sphere's plasmon needs ε₁ near −3.5 and a small ε₂.", "From 7.47 eV to 7.67 eV, ε₁ is negative for one polarisation and positive for another. But to count as hyperbolic it has to be larger in size than ε₂ in both, and no such range is 0.05 eV wide. Within that stretch it comes nearest at 7.56 eV, where ε is −0.04 + 2.4i at 6° from c and 0.05 + 2.4i along b."]}, "run_times": {"this_property": ["r²SCAN single point with independent-particle optics (9 atoms, 450 k-points, 131 bands, k·p interpolation between the k-points): 61 s on 16 vCPUs (AMD EPYC)."]}}